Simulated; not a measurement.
{"series": "The resistivity of foreign atoms on the Al site 1a of Cu2Al3", "what_changes": "the foreign element", "about": "These values are gathered from the members' own records, and the series may have further members that aren't given here. A pair of members is compared in the methods that have both. The methods disagree on it if two put it in opposite orders, each by more than any stated margin, and it's otherwise too close to tell if one is within that margin. Signs are counted likewise. A percentage is null where the mean size is within the margin. Agreement between methods doesn't show that they're right.", "quantities": [{"quantity": "the added resistivity in the dilute limit, in µΩ·cm per at.%, as a mean over directions", "methods_and_checks": ["The cold residual resistivity of a lone relaxed defect, by plane-wave PAW DFT, with no spin–orbit coupling. This method passed its lab check on elemental metals. The main method differed from the measured residual resistivities of 67 solutes and vacancies, in 12 elemental metals, by 30% on average, where our limit for passing is 35%. The 6 vacancies were off by a factor of 1.6 on average (5 too high), and the 12 solutes in cobalt by a factor of 1.6 on average (11 too low). The worst was a magnetic solute, too low by a factor of 4.9 in r²SCAN, but within a quarter in three other functionals. The main method differed from 6 less certain values, among them Ru's only two, by a factor of 2.3 on average. We found no measurement for Rh, Ir or a compound."], "members": [{"member": "C beside a vacancy on the Al site 1a", "note": "In r²SCAN it's only metastable, since the same atoms are 1.76 eV lower as a pair: C at a vacancy of Cu, near Cu on the Al site 1a.", "r²SCAN": 39.9, "PBEsol": 34.6, "RPBE": 30.7, "LAK": 40.1}, {"member": "N beside a vacancy on the Al site 1a", "note": "In r²SCAN it's only metastable, since the same atoms are 1.24 eV lower as a pair: N at a vacancy of Cu, near Cu on the Al site 1a.", "r²SCAN": 36.0, "PBEsol": 31.7, "RPBE": 28.8, "LAK": 36.2}, {"member": "O beside a vacancy on the Al site 1a", "note": "In r²SCAN it's only metastable, since the same atoms are 1.00 eV lower as a pair: O at a vacancy of Cu, near Cu on the Al site 1a.", "r²SCAN": 31.0, "PBEsol": 27.8, "RPBE": 25.3, "LAK": 31.2}, {"member": "Cl off the middle of the Al site 1a", "note": "In r²SCAN it's only metastable, since the same atoms are 0.35 eV lower as a pair: Cl at a vacancy of Cu, near Cu on the Al site 1a.", "r²SCAN": 32.4, "PBEsol": 29.1, "RPBE": 25.7, "LAK": 32.5}], "agreement": {"margin": 0.1, "all methods": {"on_each_member's_sign": {"agree": 4, "disagree": 0}, "on_each_pair's_order": {"agree": 6, "disagree": 0}}, "PBEsol against r²SCAN": {"on_each_member's_sign": {"agree": 4, "disagree": 0}, "on_each_pair's_order": {"agree": 6, "disagree": 0}, "mean_difference": -4.02, "mean_absolute_difference_as_percent_of_the_mean_size": 11.6, "mean_absolute_difference_in_changes_between_members_as_percent_of_their_mean_size": 24.1}, "RPBE against r²SCAN": {"on_each_member's_sign": {"agree": 4, "disagree": 0}, "on_each_pair's_order": {"agree": 6, "disagree": 0}, "mean_difference": -7.2, "mean_absolute_difference_as_percent_of_the_mean_size": 20.7, "mean_absolute_difference_in_changes_between_members_as_percent_of_their_mean_size": 36.3}, "LAK against r²SCAN": {"on_each_member's_sign": {"agree": 4, "disagree": 0}, "on_each_pair's_order": {"agree": 6, "disagree": 0}, "mean_difference": 0.175, "mean_absolute_difference_as_percent_of_the_mean_size": 0.5, "mean_absolute_difference_in_changes_between_members_as_percent_of_their_mean_size": 1.0}}}]}